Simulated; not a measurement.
{"formula": "C3H4N4Na2O7", "space_group": "C2/c", "property": "electric field gradients and quadrupole couplings", "method": {"name": "r²SCAN+rVV10", "program": "dft", "known_error": "In our tests on 74 crystals, 83 quadrupole couplings of various elements lay typically 10% from the measured ones, and within 25% four times in five, though small ones can be far off."}, "notes": ["The gradients are for atoms at rest. Vzz is the tensor's principal value of largest size. A coupling is the size of eQVzz/h, for the isotope's tabulated quadrupole moment Q (Stone, IAEA, INDC(NDS)-0833, 2021). A site's number counts its element's sites in the structure's order.", "Our tests had no ²H, and no ¹⁴N in a molecule. Where water or a CH₃, NH₃ or NH₄ group turns, a measured coupling is an average, and can be far smaller.", "The remaining notes are on the crystal's structure and ground state.", "The gap in r²SCAN+rVV10 is typically 20 to 30% too narrow, by our tests."], "caution": "Some of these results are doubtful; see the notes after them.", "values": {"sites": {"Na1": {"Vzz_1e21_V_per_m2": 1.58, "asymmetry": 0.38, "Vzz_axis": "at 74° to its shortest bond (to O)", "isotope": "23Na", "quadrupole_coupling_size_MHz": 3.97, "highest_NQR_line_MHz": 2.03}, "Na2": {"Vzz_1e21_V_per_m2": -0.58, "asymmetry": 0.73, "Vzz_axis": "along a", "isotope": "23Na", "quadrupole_coupling_size_MHz": 1.46, "highest_NQR_line_MHz": 0.794}, "Na3": {"Vzz_1e21_V_per_m2": 0.71, "asymmetry": 0.56, "Vzz_axis": "at 86° to its shortest bond (to O)", "isotope": "23Na", "quadrupole_coupling_size_MHz": 1.79, "highest_NQR_line_MHz": 0.938}, "C1": {"Vzz_1e21_V_per_m2": 2.35, "asymmetry": 0.44}, "C2": {"Vzz_1e21_V_per_m2": 2.73, "asymmetry": 0.36}, "C3": {"Vzz_1e21_V_per_m2": 2.25, "asymmetry": 0.32}, "O1": {"Vzz_1e21_V_per_m2": -13.3, "asymmetry": 0.82, "isotope": "17O", "quadrupole_coupling_size_MHz": 8.23, "highest_NQR_line_MHz": 2.24}, "O2": {"Vzz_1e21_V_per_m2": -14.7, "asymmetry": 0.58, "isotope": "17O", "quadrupole_coupling_size_MHz": 9.12, "highest_NQR_line_MHz": 2.58}, "O3": {"Vzz_1e21_V_per_m2": 21.0, "asymmetry": 0.91, "isotope": "17O", "quadrupole_coupling_size_MHz": 13.0, "highest_NQR_line_MHz": 3.48}, "O4": {"Vzz_1e21_V_per_m2": -20.2, "asymmetry": 1.0, "isotope": "17O", "quadrupole_coupling_size_MHz": 12.5, "highest_NQR_line_MHz": 3.32}, "O5": {"Vzz_1e21_V_per_m2": -13.1, "asymmetry": 0.86, "isotope": "17O", "quadrupole_coupling_size_MHz": 8.1, "highest_NQR_line_MHz": 2.19}, "O6": {"Vzz_1e21_V_per_m2": 21.3, "asymmetry": 0.9, "isotope": "17O", "quadrupole_coupling_size_MHz": 13.2, "highest_NQR_line_MHz": 3.54}, "O7": {"Vzz_1e21_V_per_m2": 20.6, "asymmetry": 0.93, "isotope": "17O", "quadrupole_coupling_size_MHz": 12.8, "highest_NQR_line_MHz": 3.42}, "N1": {"Vzz_1e21_V_per_m2": -8.32, "asymmetry": 0.3, "isotope": "14N", "quadrupole_coupling_size_MHz": 4.11, "highest_NQR_line_MHz": 3.39}, "N2": {"Vzz_1e21_V_per_m2": 2.2, "asymmetry": 0.8, "isotope": "14N", "quadrupole_coupling_size_MHz": 1.09, "highest_NQR_line_MHz": 1.03}, "N3": {"Vzz_1e21_V_per_m2": -8.11, "asymmetry": 0.37, "isotope": "14N", "quadrupole_coupling_size_MHz": 4.01, "highest_NQR_line_MHz": 3.38}, "N4": {"Vzz_1e21_V_per_m2": 2.3, "asymmetry": 0.65, "isotope": "14N", "quadrupole_coupling_size_MHz": 1.14, "highest_NQR_line_MHz": 1.04}, "H1": {"Vzz_1e21_V_per_m2": 2.91, "asymmetry": 0.15, "isotope": "2H", "quadrupole_coupling_size_MHz": 0.201, "highest_NQR_line_MHz": 0.159}, "H2": {"Vzz_1e21_V_per_m2": 3.97, "asymmetry": 0.1, "isotope": "2H", "quadrupole_coupling_size_MHz": 0.274, "highest_NQR_line_MHz": 0.212}, "H3": {"Vzz_1e21_V_per_m2": 3.0, "asymmetry": 0.13, "isotope": "2H", "quadrupole_coupling_size_MHz": 0.208, "highest_NQR_line_MHz": 0.163}, "H4": {"Vzz_1e21_V_per_m2": 3.9, "asymmetry": 0.11, "isotope": "2H", "quadrupole_coupling_size_MHz": 0.269, "highest_NQR_line_MHz": 0.209}}}, "structure": {"cell": {"a": 17.16, "b": 6.474, "c": 16.945, "beta": 119.62}, "sites": [["Na", "4e", 0, 0.0588, 0.25], ["Na", "4e", 0, 0.578, 0.25], ["Na", "8f", 0.2035, 0.3385, 0.364], ["C", "8f", 0.0021, 0.2449, 0.057], ["C", "8f", 0.0734, 0.3039, 0.1452], ["C", "8f", 0.1405, 0.3561, 0.121], ["O", "8f", 0.0582, 0.1795, 0.689], ["O", "8f", 0.0763, 0.3128, 0.2205], ["O", "8f", 0.1046, 0.168, 0.4061], ["O", "8f", 0.1398, 0.162, 0.5488], ["O", "8f", 0.1427, 0.3651, 0.8889], ["O", "8f", 0.226, 0.023, 0.8565], ["O", "8f", 0.2444, 0.0648, 0.7391], ["N", "8f", 0.0271, 0.264, 0.9926], ["N", "8f", 0.0842, 0.1887, 0.4673], ["N", "8f", 0.1095, 0.3307, 0.0305], ["N", "8f", 0.2257, 0.4251, 0.1769], ["H", "8f", 0.0296, 0.2078, 0.6229], ["H", "8f", 0.1183, 0.1349, 0.7054], ["H", "8f", 0.1409, 0.3547, 0.9462], ["H", "8f", 0.171, 0.2381, 0.8852]], "relaxed_in": "r²SCAN+rVV10", "starting_structure": "a measured one from the Crystallography Open Database"}, "ground_state": {"method": "r²SCAN+rVV10", "program": "dft", "energy_above_hull_meV_per_atom": 461, "magnetic_order": "none"}, "notes_on_the_results": {"notes": ["Where the asymmetry is near 1, Vzz's sign and axis say little.", "The remaining notes are on the crystal's structure and ground state.", "Its volume ends 5% smaller than in the measured structure from which it began."]}, "run_times": {"this_property": ["r²SCAN+rVV10 single point with electric field gradients (80 atoms, 72 k-points): 47 s on 16 vCPUs (AMD EPYC)."]}}